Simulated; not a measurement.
{"formula": "Nb2VSi2", "space_group": "P4/mbm", "property": "relaxed structure and formation energy", "method": {"name": "r²SCAN", "program": "dft", "known_error": "On magnetic metals in our tests, it missed measured formation enthalpies by 0.08 eV per atom and volumes by 2% on average. Its competing phases and elements may have used any of our builds. Put on one zero, their energies agreed within 0.13 meV per atom in nine of ten, but about one magnetic run in fifty ended in another state."}, "notes": ["A learned potential took the relaxation's first steps, and DFT finished it. No distortion of lower symmetry was looked for, except any that an order of spins or orbitals brings, so the crystal may be unstable against one.", "The hull is built from a list of measured and predicted phases of these elements, in the same method. Most of those were relaxed by a learned potential and then loosely by DFT, which in a few left the potential's cell as it was.", "In our tests the cohesive energies of 22 transition metals missed by 0.4 eV per atom on average, and a compound carries its elements' errors in proportion.", "The states at the Fermi level are averaged over about 0.1 eV.", "The formation energy is relative to bcc Nb, bcc V and diamond Si.", "Our list of phases has no other structure of this formula, so none was compared.", "A non-collinear magnetic order, of which none was calculated, may be lower.", "r²SCAN can give a metal moments that are too large, or that the real one lacks, and can choose the wrong order."], "structure": {"cell": {"a": 6.536, "c": 3.522}, "sites": [["Nb", "4g", 0.1719, 0.6719, 0], ["V", "2b", 0, 0, 0.5], ["Si", "4h", 0.3706, 0.8706, 0.5]], "relaxed_in": "r²SCAN", "before_relaxation": {"source": "a calculated one from the Alexandria database", "space_group": "P4/mbm", "cell": {"a": 6.542, "c": 3.552}, "sites": [["Nb", "4g", 0.1718, 0.6718, 0], ["V", "2b", 0, 0, 0.5], ["Si", "4h", 0.3692, 0.8692, 0.5]]}}, "values": {"formation_energy_eV_per_atom": -0.673, "energy_above_hull_meV_per_atom": 27, "cohesive_energy_eV_per_atom": 6.05, "band_gap_eV": 0.0, "states_at_fermi_level_per_eV_per_atom": 0.4, "unenhanced_sommerfeld_coefficient_mJ_per_K2_per_mol_of_atoms": 0.95, "density_g_per_cm3": 6.47, "volume_Å3_per_atom": 15.05, "magnetic_order": "ferromagnetic", "kind_of_order_is_decided_in_this_method": true, "net_moment_μB_per_formula_unit": 0.93, "dimensions_of_bonding": 3, "is_polar": false, "nearest_neighbours_Å": {"Si–Si": 2.39, "Nb–Si": 2.54, "V–Si": 2.57}, "neighbours": {"Nb": "6 Si (2 at 2.54 and 4 at 2.66 Å), 4 V at 2.99 Å and 7 Nb (1 at 3.18, 4 at 3.42 and 2 at 3.52 Å)", "V": "4 Si at 2.57 Å and 8 Nb at 2.99 Å [distorted cuboctahedron]", "Si": "1 Si at 2.39 Å, 6 Nb (2 at 2.54 and 4 at 2.66 Å) and 2 V at 2.57 Å"}, "shortest_distances_of_other_pairs_Å": {"V–V": 3.52}, "lowest_mixture_of_other_formulas": [{"formula": "Nb4V2Si5", "space_group": "Ibam", "share_of_atoms": 0.489, "formation_energy_eV_per_atom": -0.678, "structure_is_from": "the Materials Project"}, {"formula": "NbVSi", "space_group": "Pnma", "share_of_atoms": 0.333, "formation_energy_eV_per_atom": -0.712, "structure_is_from": "OQMD"}, {"formula": "Nb5Si3", "space_group": "I4/mcm", "share_of_atoms": 0.178, "formation_energy_eV_per_atom": -0.738, "structure_is_from": "the Materials Project"}], "energy_above_that_mixture_meV_per_atom": 27}, "run_times": {"relaxation_and_ground_state": ["The learned potential PET-OMat, first guess at the structure, which DFT may not use (10 atoms): 11 s on 4 vCPUs (AMD EPYC).", "r²SCAN single point, 8 runs: from 9 s (10 atoms, 72 k-points, spin-polarised) to 26 s (10 atoms, 576 k-points, spin-polarised) on 4 vCPUs (AMD EPYC), summing to 2.1 min.", "r²SCAN single point, 6 runs (spin-polarised): from 15 s (20 atoms, 108 k-points, light settings) to 41 s (20 atoms, 288 k-points) on 16 vCPUs (AMD EPYC), summing to 2.9 min.", "r²SCAN relaxation, 4 runs (spin-polarised, 5 steps): from 12 s (10 atoms, 252 k-points) to 61 s (20 atoms, 144 k-points) on 16 vCPUs (AMD EPYC), summing to 3.1 min.", "r²SCAN single point, 2 runs (spin-polarised, light settings): 60 s (20 atoms, 108 k-points) and 81 s (10 atoms, 216 k-points) on 4 vCPUs (AMD EPYC).", "r²SCAN single point (20 atoms, 128 k-points, spin-polarised, light settings): 44 s on 16 vCPUs (AMD EPYC).", "r²SCAN relaxation (20 atoms, 126 k-points, spin-polarised, 5 steps): 3.0 min on 16 vCPUs (AMD EPYC).", "r²SCAN single point with band energies (10 atoms, 576 k-points, bands at 158 k-points, spin-polarised): 14 s on 16 vCPUs (AMD EPYC).", "Together these used 2.9 vCPU-hours."]}}